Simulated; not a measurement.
{"formula": "Ba2MnSi2O7Cl", "space_group": "P4bm", "property": "relaxed structure and formation energy", "method": {"name": "r²SCAN+U (U = 1.7 eV on Mn)", "program": "dft", "known_error": "On oxides and halides with a U in our tests, it missed measured formation enthalpies by 0.03 eV per atom and volumes by 1% on average. Its competing phases and elements may have used any of our builds. Put on one zero, their energies agreed within 0.13 meV per atom in nine of ten, but about one magnetic run in fifty ended in another state."}, "notes": ["A learned potential took the relaxation's first steps, and DFT finished it. No distortion of lower symmetry was looked for, except any that an order of spins or orbitals brings, so the crystal may be unstable against one.", "The hull is built from a list of measured and predicted phases of these elements, in the same method. Most of those were relaxed by a learned potential and then loosely by DFT, which in a few left the potential's cell as it was.", "The energies of the metals with a U, and of O₂, F₂ and Cl₂, each have a shift that is fitted to measured formation enthalpies.", "A label such as O1 counts that element's sites, in the structure's order.", "Our list of phases has no other structure of this formula, so none was compared.", "Its gap is called direct or indirect in the zone of the magnetic cell, which is twice as large as the crystal's primitive cell and folds its bands.", "In our tests on oxides, the gap in r²SCAN with a U missed measured ones by 0.5 eV on average, and was about as often too wide as too narrow.", "r²SCAN+U can choose the wrong magnetic order, or give one to a crystal that really has none."], "caution": "Some of these results are doubtful; see the notes after them.", "values": {"formation_energy_eV_per_atom": -3.035, "energy_above_hull_meV_per_atom": 0, "band_gap_eV": 2.65, "gap_is_direct": false, "least_direct_gap_eV": 2.69, "density_g_per_cm3": 4.5, "volume_Å3_per_atom": 15.15, "magnetic_order": "antiferromagnetic", "kind_of_order_is_decided_in_this_method": true, "net_moment_μB_per_formula_unit": 0.0, "dimensions_of_bonding": 3, "is_polar": true, "nearest_neighbours_Å": {"Si–O": 1.59, "Mn–O": 1.9, "Mn–Cl": 2.55, "Ba–O": 2.71}, "neighbours": {"Ba": "8 O at 2.71 to 3.00 Å and 2 Cl at 3.26 Å", "Mn": "4 O at 1.90 Å and 2 Cl at 2.55 and 2.88 Å [MnO₄Cl₂ octahedron, uneven bonds, angles 83 to 97°]", "Si": "4 O (1 at 1.59, 2 at 1.63 and 1 at 1.67 Å) [SiO₄ tetrahedron, angles 103 to 117°]", "O1": "2 Si at 1.67 Å (139° apart) and 2 Ba at 2.86 Å", "O2": "1 Si at 1.59 Å and 3 Ba (1 at 2.71 and 2 at 2.86 Å)", "O3": "1 Si at 1.63 Å, 1 Mn at 1.90 Å (Si–O–Mn 146°) and 2 Ba at 2.85 and 3.00 Å", "Cl": "2 Mn at 2.55 and 2.88 Å (180° apart) and 4 Ba at 3.26 Å"}, "shortest_distances_of_other_pairs_Å": {"Si–Si": 3.13, "Mn–Si": 3.38, "Ba–Si": 3.54, "Ba–Mn": 3.78}, "lowest_mixture_of_other_formulas": [{"formula": "Ba2Mn2Si2O9", "space_group": "Pbca", "share_of_atoms": 0.31, "formation_energy_eV_per_atom": -2.908}, {"formula": "Ba2SiO3Cl2", "space_group": "I4/m", "share_of_atoms": 0.308, "formation_energy_eV_per_atom": -3.189, "structure_is_by_analogy": true}, {"formula": "BaSi2O5", "space_group": "Pnma", "share_of_atoms": 0.279, "formation_energy_eV_per_atom": -3.268, "structure_is_from": "the Materials Project"}, {"formula": "Mn7SiO12", "space_group": "I4_1/acd", "share_of_atoms": 0.086, "formation_energy_eV_per_atom": -2.225}, {"formula": "BaMn8O16", "space_group": "P-1", "share_of_atoms": 0.018, "formation_energy_eV_per_atom": -2.064, "structure_is_by_analogy": true}], "energy_above_that_mixture_meV_per_atom": -14}, "measured": ["Measured at 300 K: a = 8.494 Å and c = 5.403 Å (Mo and Hwu, Inorganic Chemistry, 2003; COD 4313848). The relaxed volume is 1.1% larger. In the measured cell, the relaxed fractional coordinates put every atom within 0.02 Å of its measured place.", "Measured: volume 14.99 Å³/atom (300 K, diffraction)."], "structure": {"cell": {"a": 8.519, "c": 5.428}, "sites": [["Ba", "4c", 0.1699, 0.6699, 0], ["Mn", "2a", 0, 0, 0.3813], ["Si", "4c", 0.3703, 0.8703, 0.4778], ["O", "2b", 0.5, 0, 0.3693], ["O", "4c", 0.3703, 0.8703, 0.7712], ["O", "8d", 0.0791, 0.2074, 0.3415], ["Cl", "2a", 0, 0, 0.8513]], "relaxed_in": "r²SCAN+U (U = 1.7 eV on Mn)", "before_relaxation": {"source": "a measured one from the Crystallography Open Database", "space_group": "P4bm", "cell": {"a": 8.494, "c": 5.403}, "sites": [["Ba", "4c", 0.1697, 0.6697, 0], ["Mn", "2a", 0, 0, 0.383], ["Si", "4c", 0.3703, 0.8703, 0.481], ["O", "2b", 0.5, 0, 0.3706], ["O", "4c", 0.3711, 0.8711, 0.7764], ["O", "8d", 0.0794, 0.2071, 0.3459], ["Cl", "2a", 0, 0, 0.8571]]}}, "notes_on_the_results": {"notes": ["Through its 8 O and 2 Cl, Ba shares faces with 5 Ba and 2 Mn, edges with 3 Si, and corners with 2 Ba, 2 Mn and 3 Si. Through its 4 O and 2 Cl, Mn shares faces with 4 Ba, and corners with 4 Ba, 2 Mn (Mn–Cl–Mn 180°) and 4 Si. Through its 4 O, Si shares edges with 3 Ba, and corners with 3 Ba, 2 Mn and 1 Si (Si–O–Si 139°).", "The formation energy is relative to bcc Ba, Mn's fitted energy, diamond Si, O₂'s fitted energy and Cl₂'s fitted energy.", "The relaxed crystal is itself among the listed phases, and the Materials Project or the COD lists a sample in its space group.", "In rougher runs, whose k-points may differ, another magnetic order lies only 0.5 meV per Mn above the one that is given, and has a gap in r²SCAN+U that is about 0.5 eV narrower.", "Occupations of the d shells' natural orbitals, out of 1 for each spin, with U = 1.7 eV on Mn: Mn, majority 1.00 × 2, 0.99, 0.98, 0.42 and minority 0.25, 0.13, 0.10, 0.07 × 2.", "The electrons with a U may settle in several states, and this is the lowest that a search found in this cell."]}, "run_times": {"relaxation_and_ground_state": ["The learned potential PET-OMat, first guess at the structure, which DFT may not use (26 atoms): 8 s on 4 vCPUs (Intel Xeon).", "r²SCAN+U single point, 8 runs (spin-polarised): from 19 s (26 atoms, 16 k-points, light settings) to 40 s (26 atoms, 24 k-points) on 4 vCPUs (AMD EPYC), summing to 4.1 min.", "r²SCAN+U single point, 4 runs (spin-polarised): from 13 s (52 atoms, 8 k-points, light settings) to 36 s (52 atoms, 54 k-points) on 16 vCPUs (AMD EPYC), summing to 83 s.", "r²SCAN+U search for the lowest filling of the orbitals, 2 runs (spin-polarised, light settings): 44 s (52 atoms, 4 k-points) and 46 s (26 atoms, 8 k-points) on 4 vCPUs (AMD EPYC).", "r²SCAN+U relaxation (26 atoms, 24 k-points, spin-polarised, 6 steps): 26 s on 16 vCPUs (AMD EPYC).", "r²SCAN+U single point with band energies, 3 runs (52 atoms, 54 k-points, spin-polarised): from 29 s (bands at 5 k-points) to 50 s (bands at 11 k-points) on 16 vCPUs (AMD EPYC), summing to 2.1 min.", "Together these used 86 vCPU-minutes."]}}